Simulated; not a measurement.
{"formula": "MgFe2PdO6", "space_group": "R3", "property": "barrier to an ion's migration", "of": {"ion": "O", "charge": -2, "mechanism": "vacancy", "path": "the easiest that leads in all three directions"}, "method": {"name": "r²SCAN+U (U = 2.5 eV on Fe) in a supercell, on paths from nudged elastic bands in the learned potential PET-OMat", "program": "The DFT code, with UPET 0.3.1 and ASE 3.30 for the paths", "known_error": "For doubly charged ions in magnets we have compared only two barriers with measurements, and r²SCAN+U was within the measured range for Co in CoO, and 0.4 eV above it for Ni in NiO, where half of that came from a saddle that ended in a higher electronic state."}, "notes": ["The barrier is the least energy, above the lowest form of one isolated vacancy, at which the hops that were found join into one network in three directions. The energy to make the vacancy, its binding to other defects, and zero-point motion are left out.", "The supercell has 80 atoms and repeats every 10.2 Å, with the crystal's lattice held. The vacancy is made by removing O²⁻, against a uniform background charge, so no polaron goes with it.", "The potential's own figures and the size corrections come from structures that the learned potential PET-OMat relaxed and DFT didn't. The potential was trained on PBE, and has no notion of charge.", "Each energy has its own size correction, for the strain between the defect and its periodic copies, which the potential finds in a cell of 320 atoms. By a sum over point charges, the charge's interaction with its copies makes the barrier too high by about 0.5 eV divided by the static permittivity, which wasn't calculated.", "An element's sites are numbered in the order in which the structure lists them.", "The search follows a limited number of forms and hops, and can miss a lower path.", "Fixed settings of the search for hops, unless a run says otherwise: BFGS relaxes the defect's forms to 0.015 eV/Å or for 150 steps, whichever comes first. Each hop is first relaxed halfway along, in up to 5 of the roomiest ways past the atoms in between. Only hops that may bear on a barrier, and a few more, get a band, by one of those ways. Another way gets one only if its middle lies below that band's top, so a lower way can be missed. A band starts with 5 to 9 images between its ends, and has springs of 1 eV/Å² and the improved tangent. FIRE moves it to 0.3 eV/Å or for 25 steps, and then, with its top image climbing and looser limits for the others, to 0.04 eV/Å or for 80 steps. A band that passes a resting place is split there. A top image that hasn't settled is then moved on its own, by BFGS. A hop is given up if its ends relax to other places, if over 0.12 eV/Å is left on its top image, or if an atom jumps over 2.2 Å between images. In a larger cell BFGS relaxes each form and saddle to 0.01 eV/Å or for 110 steps, with a saddle kept from moving along its unstable mode, or along its band if none is found. It counts as lost there if its fastest atom's distance to one of its 4 nearest neighbours changes by over 0.3 Å. Any band still running 120 minutes into the search is stopped, and so is any relaxation at 180 minutes.", "Fixed settings of the denser bands in PET-OMat: up to 12 hops that still have no saddle, and may decide the easiest path or the barrier that was asked for, get such bands from two starts, and keep the lower. Those have 7 to 35 images between their ends, whatever number the run has set, and springs of 5 eV/Å². FIRE moves them whole for up to 250 steps, and only then do their top images climb, by BFGS. They are given up 220 minutes into the search, and in this potential the search's other two limits on time are 180 minutes longer than usual.", "Fixed settings of DFT's correction of a hop: it takes up to 10 quasi-Newton steps, which start from the potential's force constants and move no atom over 0.2 Å. They end once the next is predicted to change the energy by under 0.02 eV, or 0.06 after the last that is allowed, and that change is added. A saddle whose first forces reach 0.15 eV/Å (rms) is also tested by a step off it, if any step is left.", "The remaining notes are on the crystal's structure and ground state.", "In our tests on oxides, the gap in r²SCAN with a U missed measured ones by 0.5 eV on average, and was about as often too wide as too narrow.", "r²SCAN+U can choose the wrong magnetic order, or give one to a crystal that really has none."], "caution": "Some of these results are doubtful; see the notes after them.", "values": {"barrier_in_all_three_directions_eV": 1.39, "hops_calculated_in_DFT": [{"between": "O1 and O2", "length_Å": 2.89, "direction": "along ⟨2 0 −1⟩", "saddle_above_the_lowest_form_eV": 1.21}, {"between": "O1 and O2", "length_Å": 2.96, "saddle_above_the_lowest_form_eV": 1.22}, {"between": "O1 and O2", "length_Å": 2.88, "direction": "along ⟨201⟩", "saddle_above_the_lowest_form_eV": 1.39}, {"between": "O1 and O2", "length_Å": 2.9, "saddle_above_the_lowest_form_eV": 1.43}], "energy_above_the_lowest_form_eV": {"O1": 0.0, "O2": 0.02}, "neighbours_of_the_moving_ion": {"at_the_limiting_saddle": "1 Fe at 1.90 Å and 1 Pd at 2.26 Å", "nearest_other_atom_there": "Mg at 2.31 Å", "nearest_Fe_there_had_they_not_moved": "1.79 Å", "nearest_Fe_when_it_is_on_its_lattice_site": "2 at 1.95 to 2.15 Å"}, "size_correction_in_the_barrier_eV": 0.02, "by_the_learned_potential_alone": {"barrier_in_all_three_directions_eV": 1.33, "energies_along_the_limiting_hop_without_size_correction_eV": [0.03, 0.55, 1.1, 1.31, 1.08, 0.39, 0.0], "limiting_hop_bows_by_Å": 0.4}}, "structure": {"cell": {"a": 5.089, "c": 13.796}, "sites": [["Mg", "3a", 0, 0, 0], ["Fe", "3a", 0, 0, 0.2067], ["Fe", "3a", 0, 0, 0.493], ["Pd", "3a", 0, 0, 0.6968], ["O", "9b", 0.03, 0.3561, 0.7712], ["O", "9b", 0.0375, 0.6759, 0.2694]], "relaxed_in": "r²SCAN+U (U = 2.5 eV on Fe)", "starting_structure": "a calculated one, made by putting other elements into a structure from the Materials Project or the Crystallography Open Database and relaxing it with the learned potential PET-OMat"}, "ground_state": {"method": "r²SCAN+U", "program": "dft", "energy_above_hull_meV_per_atom": 34, "magnetic_order": "antiferromagnetic"}, "notes_on_the_results": {"notes": ["As the potential relaxes it, without DFT, the vacancy is lowest at O2. It is 0.02 eV higher at O1.", "The potential's figures are counted from its own lowest form, which it puts 0.02 eV below the one that is lowest in r²SCAN+U.", "The supercell's net moment is 0.0 μB with the vacancy at rest, and 0.0 at the saddle. Each was started from one pattern of spins, and other states of the spins or orbitals, which weren't searched, could shift the barrier.", "On the potential's vacancy and saddle, r²SCAN+U found forces of 0.18 eV/Å (rms). Relaxing them in r²SCAN+U moved atoms by up to 0.17 Å. That took 3 steps for the vacancy and 5 steps for the saddle.", "Of 15 candidate hops, the potential has a finished band for 9. With no correction for the cell's size, it has the limiting hop's top at 1.31 eV. The lowest hops that this calculation left to the potential are one from O1 to O1, of 2.71 Å along ⟨1 −1 0⟩, with its top at 0.99 eV; one from O2 to O2, of 2.65 Å along ⟨1 −1 0⟩, at 1.40 eV; one from O1 to O2, of 2.76 Å, at 1.77 eV. Those with no finished band include one from O1 to O1, of 3.01 Å in the ab plane, whose roughly relaxed middle lies at 2.16 eV.", "The easiest path, which crosses the crystal in the ab plane, takes 1.18 eV without a size correction, by a calculation that rests partly on structures which only the potential relaxed.", "To the potential this lattice is squeezed, with a mean pressure of 5.6 GPa, which can shift its own values. PET-OMat learned the oxides and fluorides of Fe with a Hubbard U. PET-OMat takes no spins as input, and learned mostly from parallel ones.", "In the supercell the potential has 1.26 eV for the saddle that limits its own easiest path, and on the same structures, with no atom moved, a second potential, MACE-MPA-0, has 0.95 eV."]}, "run_times": {"this_property": ["The learned potential PET-OMat, relaxations and nudged elastic bands for a vacancy's hops, then single points of the smaller cell in MACE-MPA-0 (79 atoms, at least 9 paths, minima and saddles relaxed again with 319 atoms): 2.9 min on 16 vCPUs (Intel Xeon).", "The learned potential PET-OMat, finite-difference Hessian to precondition DFT's steps, 6 runs (79 atoms): 43 to 81 s each on 4 vCPUs, summing to 7.3 min.", "r²SCAN+U single point, 32 runs (79 atoms, 1 k-point, spin-polarised, charged cell): 33 s to 4.0 min each on 4 vCPUs (Intel Xeon), summing to 34 min.", "Together these used 3.5 vCPU-hours."]}}